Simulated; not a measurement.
{"formula": "In3AlAs4", "space_group": "P-43m", "property": "a dopant's or impurity's charge states, levels and formation energy", "of": {"defect": "La on Al's site"}, "series": ["Guests on Al's site in In3AlAs4 (P-43m)", "La on Al's site in different crystals"], "results": {"r²SCAN+rVV10": {"method": {"name": "r²SCAN+rVV10 supercell at one k-point, searched from several starting structures in PBEsol, corrected for its size, and set against HSE06's band edges, with the energies of the states that are stable or nearly so from a larger supercell of 96 atoms at four k-points", "program": "VASP 6.6.1 for the supercells and the alignment of the band edges, and our DFT code for the host's permittivities, gap in HSE06 and competing phases, with our own scripts for the search, the relaxations and the size correction", "known_error": "As it's run here, against 16 measured levels of s and p elements on a site (12 in Si or Ge), this method was 0.09 eV off on average, or 7% of the gap (34% at worst), where guessing mid-gap is 31% off. That passed our mark. It gave no value for 2 more. The tests of the method as it's run here weren't blind: the calculation, and our rules for which values count, were refined after results on those cases had been seen, though nothing was fitted to them. Formation energies were checked only for 8 interstitial 3d metals in Si, and were 0.43 eV (16%) from measured ones on average, and mostly too low.", "formation_energies": "They are VASP's, all raised by 0.01 eV, which is our DFT code's difference from it on single points at a charge of 0, each with its own elements. That is because VASP's PAW files here are lighter."}, "values": {"host_band_gap_in_HSE06_eV": 1.04, "stable_charges": [0], "transition_levels": [], "formation_energy_with_fermi_level_at_valence_band_top_eV": {"+2": 2.74, "+1": 2.17, "0": 1.98}, "formation_energy_with_fermi_level_in_mid_gap_eV": 1.98, "growth_for_these_energies": {"favours_the_defect": "most", "chemical_potentials_from_elements_at_0_K_eV": {"La": -3.56, "Al": -1.12}, "in_equilibrium_with": ["the phases into which the crystal would decompose, in its place", "solid AlAs from the Materials Project", "solid LaAs from the Materials Project"]}}, "bader_charges": {"method": "Bader's partition of r²SCAN+rVV10's density in our DFT code, on VASP's structures and spins, in units of e. They are usually much smaller than formal charges.", "by_the_cell's_charge": {"0": {"guest": 1.68, "atom_that_it_replaces": 2.08, "nearest_neighbours": [{"element": "As", "count": 4, "mean_charge": -1.06, "in_the_perfect_crystal": -1.15}]}}}, "second_code": {"method": "Our DFT code repeated the stable states in r²SCAN+rVV10 as single points on VASP's structures and spins, with its own PAW files and its own energies of the elements. It then searched each for a lower electronic state, with the spin free and the atoms held. The structures, the band edges, any change in a larger supercell and any hydrogen-like estimate are taken from the first calculation, so those aren't checked.", "formation_energy_from_the_elements_in_mid_gap": {"VASP_eV": -0.46, "dft_eV": -0.46, "difference_as_percent": 1.1}, "search_by_charge": {"0": "It found no state more than 0.05 eV lower."}}}, "HSE06": {"method": {"name": "HSE06 supercell at one k-point, with the atoms relaxed from where r²SCAN+rVV10 left them after a search in PBEsol, and corrected for its size, with r²SCAN+rVV10's changes of energy in a larger supercell of 96 atoms at four k-points", "program": "Our DFT code, after the semilocal runs in VASP 6.6.1, with our own scripts for the search, the relaxations and the size correction", "known_error": "As it's run here, against 18 measured levels of s and p elements on a site (13 in Si or Ge), this method was 0.08 eV off on average, or 9% of the gap (36% at worst), and mostly too high, where guessing mid-gap is 32% off. That passed our mark. The tests of the method as it's run here weren't blind: the calculation, and our rules for which values count, were refined after results on those cases had been seen, though nothing was fitted to them."}, "values": {"host_band_gap_eV": 1.04, "stable_charges": [0], "transition_levels": []}}, "DD-RSH-CAM": {"method": {"name": "DD-RSH-CAM supercell at one k-point, with the atoms relaxed from where r²SCAN+rVV10 left them after a search in PBEsol, and corrected for its size, with r²SCAN+rVV10's changes of energy in a larger supercell of 96 atoms at four k-points", "program": "Our DFT code, after the semilocal runs in VASP 6.6.1, with our own scripts for the search, the relaxations and the size correction", "known_error": "As it's run here, against 16 measured levels of s and p elements on a site (13 in Si or Ge), this method was 0.10 eV off on average, or 10% of the gap (42% at worst), and mostly too high, where guessing mid-gap is 31% off. That passed our mark. It gave no value for 2 more. The tests of the method as it's run here weren't blind: the calculation, and our rules for which values count, were refined after results on those cases had been seen, though nothing was fitted to them."}, "values": {"host_band_gap_eV": 1.15, "stable_charges": [0], "transition_levels": []}}}, "agreement": "The functionals r²SCAN+rVV10, HSE06 and DD-RSH-CAM agree that this defect stays neutral, with no donor or acceptor level. These results aren't independent: the hybrids start from r²SCAN+rVV10's structures and spins, or from each other's, and try no other charge, and r²SCAN+rVV10 takes HSE06's band edges.", "formation_energy_from_the_elements_in_mid_gap": {"about": "The guest comes from its element at 0 K, and any atom that it replaces returns to its own, so no compound limits their chemical potentials. The Fermi level is in the middle of HSE06's gap, and each method has its own lowest charge there. The elements have r²SCAN's structures and magnetic orders in each method, but for weak moments and moves worth under 0.05 eV, and any change that r²SCAN found in a larger supercell is added in each. Unless it's noted otherwise, the r²SCAN and rev-vdW-DF2 values are VASP's, shifted by our DFT code's difference from it on single points in r²SCAN. The HSE06 value comes from the same code and supercells as its levels, with no dispersion forces. The rev-vdW-DF2 value comes from single points in VASP on r²SCAN's structures and spins, at each charge within 0.5 eV of the lowest in r²SCAN. HSE06's and rev-vdW-DF2's formation energies haven't been checked against measurements. HSE06's value rests on elemental La, and a hybrid is poorly suited to a metal with partly filled d bands.", "r²SCAN+rVV10": {"program": "VASP, shifted towards our DFT code", "charge": 0, "energy_eV": -0.46}, "HSE06": {"program": "our DFT code", "charge": 0, "energy_eV": -0.34, "by_charge_with_fermi_level_at_valence_band_top_eV": {"0": -0.34}}, "rev-vdW-DF2": {"program": "VASP, shifted towards our DFT code", "charge": 0, "energy_eV": 0.1}, "agreement": {"on_the_sign": "too near zero to tell", "spread_eV": 0.56, "spread_as_percent_of_the_mean_size": 187}}, "explaining_quantities": {"about": "These are for the first supercell, and the charges that came out stable, except those whose energy is only an estimate. Each functional relaxes from the last one's structure, and stops once it's predicted to gain under 8 meV more (16 in r²SCAN, after its first step), so distances may be a few hundredths of an Å off its own minimum, or still the last one's. One k-point can split bonds that should be equal, by as much as 6% for a soft centre in a narrow gap, and so a splitting of that size doesn't show a real distortion. A guest's move off its site may be false too. Orbitals are Kohn–Sham ones at the supercell's one k-point, which misses the band edges, and count from that functional's own valence-band top with no correction for the cell's charge, so they aren't transition levels. The nearest atoms needn't all be bonded.", "host_band_edges_on_r²SCAN+rVV10's_structure_with_the_mean_potentials_aligned": {"r²SCAN+rVV10": {"valence_band_top_eV": 0.0, "conduction_band_bottom_eV": 0.74}, "HSE06": {"valence_band_top_eV": -0.17, "conduction_band_bottom_eV": 0.87}}, "host_static_permittivity_in_r²SCAN_principal_values": [13.6, 13.6, 13.6], "r²SCAN+rVV10": {"moments_and_shares": "within VASP's atomic spheres", "nearest_atoms_of_the_replaced_atom_Å": {"As": [2.48, 2.48, 2.48, 2.48]}, "by_charge": {"0": {"nearest_atoms_Å": {"As": [2.88, 2.88, 2.89, 2.89]}, "guest_off_its_site_Å": 0.08, "largest_move_of_a_host_atom_Å": 0.46, "the_cell's_moment_μB": 0, "highest_filled_orbital": {"eV": -0.37, "percent_on_the_guest": 8}, "lowest_empty_orbital": {"eV": 1.95, "percent_on_the_guest": 8}}}}, "HSE06": {"moments_and_shares": "Hirshfeld's and Voronoi's, in our DFT code", "nearest_atoms_of_the_replaced_atom_Å": {"As": [2.48, 2.48, 2.48, 2.48]}, "by_charge": {"0": {"nearest_atoms_Å": {"As": [2.86, 2.86, 2.87, 2.87]}, "guest_off_its_site_Å": 0.08, "largest_move_of_a_host_atom_Å": 0.44, "the_cell's_moment_μB": 0, "highest_filled_orbital": {"eV": -0.45, "percent_on_the_guest": 5}, "lowest_empty_orbital": {"eV": 2.34, "percent_on_the_guest": 2}}}}, "DD-RSH-CAM": {"moments_and_shares": "Hirshfeld's and Voronoi's, in our DFT code", "nearest_atoms_of_the_replaced_atom_Å": {"As": [2.48, 2.48, 2.48, 2.48]}, "by_charge": {"0": {"nearest_atoms_Å": {"As": [2.86, 2.86, 2.87, 2.87]}, "guest_off_its_site_Å": 0.08, "largest_move_of_a_host_atom_Å": 0.43, "the_cell's_moment_μB": 0, "highest_filled_orbital": {"eV": -0.44, "percent_on_the_guest": 5}, "lowest_empty_orbital": {"eV": 2.39, "percent_on_the_guest": 2}}}}}, "structure": {"host": {"relaxed_in": "r²SCAN+rVV10", "relaxed_by": "our DFT code", "cell": {"a": 5.973}, "sites": [["In", "3c", 0, 0.5, 0.5], ["Al", "1a", 0, 0, 0], ["As", "4e", 0.2392, 0.2392, 0.2392]], "starting_structure": "an ordered model of a disordered alloy, made by putting other elements into a structure from the Materials Project or the Crystallography Open Database and relaxing it with the learned potential PET-OMat"}, "defect_in_r²SCAN+rVV10": {"supercell_vectors_Å": [[-5.973, -5.973, 5.973], [-5.973, 5.973, 5.973], [-5.973, 0.0, -11.945]], "the_16_nearest_atoms_from_the_guest_by_charge_Å": {"0": [["As", 1.7, 1.62, 1.67], ["As", -1.67, 1.6, -1.72], ["As", -1.62, -1.77, 1.6], ["As", 1.62, -1.75, -1.64], ["In", -3.05, -0.11, 2.99], ["In", 0.02, 3.01, 3.05], ["In", -3.07, 2.99, -0.04], ["In", 3.09, 3.0, -0.02], ["In", 3.06, -0.11, -3.04], ["In", -0.01, 3.01, -3.11], ["In", 3.07, -0.08, 3.05], ["In", -3.06, -0.08, -3.1], ["In", 0.0, -3.16, 3.05], ["In", 3.07, -3.16, -0.04], ["In", -3.07, -3.17, -0.02], ["In", 0.01, -3.16, -3.1]]}}}, "notes": {"on all the methods": ["Charges from +2 to −4 were calculated, in a supercell of 48 atoms whose images lie 10.3 Å apart. There, at one mean-value k-point, away from Γ, VASP relaxed 48 defect structures with PBEsol, and then, with r²SCAN+rVV10, the best at each charge that the defect held. A relaxation stops, often at its first step in the second functional, once it is predicted to gain under 4 meV more in the first or 8 meV in the second (16 after its first step), and that gain is counted. One that runs out of steps may have up to 50 meV left. The size correction (after Kumagai and Oba) uses a static permittivity of 13.6. Of the structures in PBEsol, 16 began from random distortions, at charges of +1 and 0. Where PBEsol left other forms near the best there, the lowest few were relaxed in r²SCAN+rVV10 too. Last, six in PBEsol began from the best structure of a nearby charge. That stage found no clearly lower state that is counted. Since the first supercell's size can decide between close structures, one more of them, at a charge of 0, was relaxed in r²SCAN+rVV10 in a larger one too. No clearly lower state came of that.", "An electron that might trap itself beside it wasn't sought.", "Only the nearest neighbours are listed, so longer bonds may be left out.", "Every value leaves out spin–orbit coupling, which in r²SCAN+rVV10 narrows the host's gap by 0.10 eV (14%).", "The host was relaxed with its symmetry kept. On a coarser k-mesh that both codes took, VASP's gap with the supercell's PAW files differs from our DFT code's in HSE06 by −0.013 eV (−1.3%), and in DD-RSH-CAM by −0.074 eV (−6.4%). The conduction-band bottom is set by our DFT code's gap, so depths below it from VASP's cells would change by as much against VASP's own.", "DD-RSH-CAM's share of exact exchange comes from the electronic permittivity in r²SCAN, and wasn't made self-consistent. Fitted to the screening in the random-phase approximation on r²SCAN's bands, its inverse range is 1.17 Å⁻¹.", "The search can still miss a lower structure. In 91 settled defects of a random sample, twelve further random starting structures at each charge that they held lowered the least energy at some Fermi level by over 0.1 eV in 11, in r²SCAN's first supercell. The median of those falls was 0.4 eV (17% of the gap), and the largest 1.9 eV. Counting unstable charges too, 27 of 424 states fell by over 0.1 eV. This record's values include no such further random structures.", "To scale any error here, 0.1 eV is 9.6% of this crystal's gap in HSE06. The tests and other runs of ours that the methods' notes cite mostly used earlier builds of the programs."], "on r²SCAN+rVV10": ["Aligned by the mean electrostatic potential, HSE06's valence-band top lies 0.17 eV below r²SCAN+rVV10's, and its conduction-band bottom 0.13 eV above r²SCAN+rVV10's, whose gap is 0.74 eV with the supercell's settings. Unless it is said below, a deep level stays put while those edges move, so its depth changes by that edge's shift.", "With r²SCAN+rVV10, VASP also relaxed the states that are stable or nearly so in a larger supercell, of 96 atoms whose images lie 14.6 Å apart, and corrected them likewise. That changed their energies by −0.01 eV at 0. In that cell they and the perfect crystal were last relaxed with four k-points in place of one, which by itself changed their energies by up to 0.07 eV. One more state was run in that cell, but at a charge of +1, a carrier that was held in the first cell didn't stay localised there by our test, which can be too strict, so its energy is less sure. The results include those changes, while the structures are the first cell's. Any other charge takes the change of the nearest one that was repeated. Counting from the valence-band top, the first cell alone gave no level in the gap.", "The defect is neutral at every Fermi level, with no level in the gap. No positive state was found to be stable in the gap (though the crossing (+1/0) lies only 0.19 eV inside the valence band).", "At a charge of 0, it has 4 As at 2.89 Å, where Al had 4 As at 2.47 Å.", "At a charge of +2 it or the atoms near it can rearrange, but the best such structure that was found misses being stable by 0.76 eV where it comes nearest: it has 4 As at 2.87 to 3.00 Å, where Al had 4 As at 2.47 Å, and lies 0.8 Å off the site, and 2 As atoms have moved 0.7 to 0.8 Å away from the defect's site.", "These energies put the crystal 8 meV per atom above its competing phases of other formulas, which is within the functional's error, so it is taken as level with them, which narrows the chemical potentials' range or fixes them.", "At a charge of −4 at least one starting structure didn't settle, or moved atoms too far out for this cell, and is left out. Where La has a partly filled d or f shell, its levels are less sure, since r²SCAN misplaces such a shell.", "With the Fermi level at the valence-band top, the formation energy is 4.20 eV at a charge of −1, 6.03 eV at −2 and 8.58 eV at −3. By these runs those charges are never stable, and in a larger cell the defect may not keep them.", "The supercell's shape and volume were held, and the strain around this La reaches its images, so the formation energies may be too high or too low.", "The chemical potentials rest on energies at 0 K in r²SCAN+rVV10, by our DFT code, of the elements, the host and any competing phases, each relaxed within its symmetry and searched for lower magnetic states in small cells. Those phases were picked from lists of known and predicted crystals by earlier calculations and learned potentials' estimates, so one may have been missed. Unmeasured cells that seem to be only the host with a little of the guest weren't counted.", "The formation energy depends only on the difference between the two chemical potentials, and other pairs may give the same."], "on HSE06": ["Our DFT code then relaxed the perfect cell and six of the defect's structures in HSE06, on the same lattice but without dispersion forces. The perfect cell's atoms hardly moved. The valence-band top and the gap of 1.04 eV are HSE06's by our DFT code for the crystal's own cell, whose atoms were relaxed likewise, but on a k-mesh and with its symmetry kept. That hardly changed the gap.", "At each structure's end our DFT code searched for a lower electronic state, with the net spin free. The atoms were held in that search, so it can miss a state that is lower only once they have moved. For the states that count it found none more than 0.03 eV lower.", "With r²SCAN+rVV10, VASP also relaxed the states that are stable or nearly so in a larger supercell, of 96 atoms whose images lie 14.6 Å apart, and corrected them likewise. That changed their energies by −0.01 eV at 0. In that cell they and the perfect crystal were last relaxed with four k-points in place of one, which by itself changed their energies by up to 0.07 eV. One more state was run in that cell, but at a charge of +1, a carrier that was held in the first cell didn't stay localised there by our test, which can be too strict, so its energy is less sure. HSE06 wasn't run in that cell, and its energies at those charges are given the same changes. Any other charge takes the change of the nearest one that was repeated.", "The defect is neutral at every Fermi level, with no level found in the gap. No positive state was found to be stable in the gap (though the crossing (+1/0) lies only 0.32 eV inside the valence band). No negative state was found to be stable in the gap.", "Counting from the valence-band top, the study from r²SCAN+rVV10's energies, in the same gap, has no level in the gap.", "At a charge of 0, it has 4 As at 2.87 Å, where Al had 4 As at 2.47 Å.", "At a charge of +2 it can rearrange, but the best such structure that was found misses being stable by 0.70 eV where it comes nearest: it has 4 As at 2.86 to 2.97 Å, where Al had 4 As at 2.47 Å, and lies 0.8 Å off the site, and 2 As atoms have moved 0.7 to 0.8 Å away from the defect's site.", "The defect's own relaxation in HSE06 gained 0.01 eV at +2, 0.01 eV at +1, 0.00 eV at 0, 0.03 eV at −1, 0.01 eV at −2 and 0.04 eV at −3.", "At a charge of −4 at least one starting structure didn't settle, or moved atoms too far out for this cell, and is left out. Where La has a partly filled d or f shell, its levels are less sure, since its starting structures and spins come from semilocal functionals, and a hybrid too can misplace such a shell."], "on DD-RSH-CAM": ["Our DFT code then relaxed the perfect cell and six of the defect's structures in DD-RSH-CAM, on the same lattice but without dispersion forces. The perfect cell's atoms hardly moved. The valence-band top and the gap of 1.15 eV are DD-RSH-CAM's by our DFT code for the crystal's own cell, whose atoms were relaxed likewise, but on a k-mesh and with its symmetry kept. That hardly changed the gap. DD-RSH-CAM's share of exact exchange falls from 100% at short range to 9% at long range, which is the inverse of the crystal's electronic permittivity, and is half way between at 0.4 Å.", "At each structure's end our DFT code searched for a lower electronic state, with the net spin free. The atoms were held in that search, so it can miss a state that is lower only once they have moved. For the states that count it found none more than 0.03 eV lower.", "With r²SCAN+rVV10, VASP also relaxed the states that are stable or nearly so in a larger supercell, of 96 atoms whose images lie 14.6 Å apart, and corrected them likewise. That changed their energies by −0.01 eV at 0. In that cell they and the perfect crystal were last relaxed with four k-points in place of one, which by itself changed their energies by up to 0.07 eV. One more state was run in that cell, but at a charge of +1, a carrier that was held in the first cell didn't stay localised there by our test, which can be too strict, so its energy is less sure. DD-RSH-CAM wasn't run in that cell, and its energies at those charges are given the same changes. Any other charge takes the change of the nearest one that was repeated.", "The defect is neutral at every Fermi level, with no level found in the gap. No positive state was found to be stable in the gap (though the crossing (+1/0) lies only 0.25 eV inside the valence band). No negative state was found to be stable in the gap.", "Counting from the valence-band top, the study from r²SCAN+rVV10's energies, in HSE06's gap of 1.0 eV, has no level in the gap.", "At a charge of 0, it has 4 As at 2.86 Å, where Al had 4 As at 2.47 Å.", "At a charge of +2 it can rearrange, but the best such structure that was found misses being stable by 0.54 eV where it comes nearest: it has 4 As at 2.86 to 2.97 Å, where Al had 4 As at 2.47 Å, and lies 0.8 Å off the site, and 2 As atoms have moved 0.7 to 0.8 Å away from the defect's site.", "The defect's own relaxation in DD-RSH-CAM gained 0.01 eV at +2, 0.01 eV at +1, 0.00 eV at 0, 0.02 eV at −1, 0.01 eV at −2 and 0.02 eV at −3.", "At a charge of −4 at least one starting structure didn't settle, or moved atoms too far out for this cell, and is left out. Where La has a partly filled d or f shell, its levels are less sure, since its starting structures and spins come from semilocal functionals, and a hybrid too can misplace such a shell."]}, "run_times": ["HSE06 single point, with a search for lower states, in our DFT code (48 atoms): 138 s on 8 vCPUs (AMD EPYC).", "HSE06 relaxation, with a search for lower states, in our DFT code, 7 runs (48 atoms): 60 to 1,293 s each on 8 vCPUs (AMD EPYC, Intel Xeon).", "HSE06 band edges of the host in our DFT code (8 atoms): 7 s on 16 vCPUs (AMD EPYC).", "HSE06 relaxation of the host's own cell in our DFT code (8 atoms): 22 s on 8 vCPUs (Intel Xeon).", "HSE06 band edges of the host in our DFT code (8 atoms): 18 s on 8 vCPUs (AMD EPYC).", "DD-RSH-CAM single point, with a search for lower states, in our DFT code (48 atoms): 179 s on 8 vCPUs (AMD EPYC).", "DD-RSH-CAM relaxation, with a search for lower states, in our DFT code, 7 runs (48 atoms): 82 to 1,371 s each on 8 vCPUs (AMD EPYC, Intel Xeon).", "DD-RSH-CAM band edges of the host in our DFT code (8 atoms): 8 s on 16 vCPUs (AMD EPYC).", "DD-RSH-CAM relaxation of the host's own cell in our DFT code (8 atoms): 57 s on 8 vCPUs (Intel Xeon).", "DD-RSH-CAM band edges of the host in our DFT code (8 atoms): 63 s on 8 vCPUs (Intel Xeon).", "HSE06 single point of a reference in our DFT code, 2 runs (1 to 4 atoms): 11 to 62 s each on 8 vCPUs (AMD EPYC).", "r²SCAN+rVV10 single point, with a search for lower states, in our DFT code, 2 runs (48 atoms): 31 to 52 s each on 8 vCPUs (AMD EPYC, Intel Xeon).", "r²SCAN+rVV10 single point of a reference in our DFT code, 2 runs (1 to 4 atoms): 4 to 5 s each on 8 vCPUs (AMD EPYC)."]}